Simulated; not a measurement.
{"subject": "Segregation of Bi to the coincidence interface of Cu(111) with O-terminated α-Al2O3(0001)", "series": ["Guests at the coincidence interface of Cu(111) with O-terminated α-Al2O3(0001), in which the guest changes", "Bi at the interfaces of Cu (fcc), in which the other material or the faces that meet changes"], "method": "Plane-wave PAW r²SCAN, at a cutoff of 540 eV, with no spin–orbit coupling, zero-point energy or entropy. The periodic cell has 182 sites and one guest for every 0.72 nm² of the interface, 9.1 Å from its images. Its size is fixed, and its second interface, whose atoms are held, is 13.9 Å away across the Cu. The learned potential PET-MAD proposed forms at the interface from 24 starts. r²SCAN relaxed 7 of those forms, mostly the likeliest to be lowest. The perfect crystal, in a cell of 108 sites, was searched likewise. The starts had the guest both on sites and in holes, and an atom that it replaces goes to the perfect crystal. A guest beside a vacancy wasn't tried, and a large one may lie lower there. Nor was it tried on the sites of the Al2O3 or inside that, where it may lie lower. Relaxations ran to 0.015 eV/Å, looser than the program's default, on 6 k-points with a Gaussian smearing of 0.25 eV. Each energy is a single point on 36 k-points, at a smearing of 0.15 eV, with a search for lower electronic states, extrapolated to no smearing. In those the program solves a few k-points and interpolates to the rest, which isn't its default, and the search's trials take a coarser mesh. The other cells' meshes are about as dense. The other methods are such single points on r²SCAN's lowest structures, scaled to their own volume of Cu: PBEsol (510 eV, lengths × 0.9964) and RPBE (510 eV, lengths × 1.0269). Neighbours are an element's atoms up to 1.25 times as far as its nearest. A segregation energy is a form's energy less that of the guest's lowest form in the perfect crystal, so a negative one means that the interface binds it. Whether the guest would dissolve or precipitate isn't tested.", "known_errors": "In our tests on 6 cases at interfaces, twice the area moved the lowest segregation energy by 0.04 eV on average (8% of the mean size, and at most 0.11 eV), and the change in the work of separation by 0.07 eV on average (8% of the mean size, and at most 0.18 eV). Harder searches on other potentials found a form over 0.05 eV lower, in the bulk or at the interface, in none of 20 random cases, and on the faces in 4 of 20. None of those tests had a compound wire or SiO2. ", "lab_check": "Too few measurements could be compared to pass or fail our segregation energies at interfaces. Against the only one, a loosely measured enthalpy at Al's interface with Al₂O₃, r²SCAN bound the guest too weakly, by 57% of the measured size.", "clean_interface": {"method": "r²SCAN", "surface_cells_of_wire_and_partner": [13, 4], "angle_between_their_shortest_lattice_vectors_deg": 13.9, "wire_strain_percent": 0, "partner_principal_strains_percent": [-4.2, -4.2], "wire_thickness_A": 13.9, "partner_thickness_A": 10.4, "wire_atoms_in_a_full_layer": 13, "wire_atoms_added_at_the_interface": -1, "wires_outer_layers": [{"atoms": 12, "spacing_from_the_partners_first_layer_A": 1.38}], "pairs_across_the_interface": {"Cu-Al": {"shortest_A": 2.83, "within_3.04_A": {"pairs_per_nm2": 25.0, "mean_A": 2.91}}, "Cu-O": {"shortest_A": 1.97, "within_2.38_A": {"pairs_per_nm2": 50.0, "mean_A": 2.06}}}, "parted_face": "The faces keep the interface's own arrangement or number of atoms, so they aren't both perfect.", "work_of_adhesion_against_a_perfect_face_J_m2": 4.87, "work_of_parting_one_layer_within_the_wire_J_m2": 3.16, "bonds_that_the_partners_bare_face_formed_A": {"O-O": [1.38, 1.47, 1.48, 1.5, 1.55, 1.55]}, "found_by": "learned potentials' searches over translations and the number of the wire's atoms, with the lowest forms relaxed in r²SCAN. The orientation and termination were chosen, and the interface was kept sharp."}, "doubts": ["Some of these results are doubtful; see the notes after them."], "in_the_perfect_crystal": [{"form": "in place of Cu", "r²SCAN": {"site_without_the_guest": {"neighbours": "12 Cu at a mean 2.53 Å", "Voronoi_volume_A3": 11.4}, "guest_to_neighbours_A": {"Cu": [2.66, 2.66, 2.66, 2.66, 2.67, 2.67, 2.67, 2.67, 2.67, 2.67, 2.67, 2.67]}, "guest_Voronoi_volume_A3": 13.4, "largest_move_of_the_host_A": 0.14, "guest_Bader_charge_e": 0.14}}], "at_the_interface": [{"form": "in place of Cu, 0.4 Å from the plane (the tightest site)", "such_places_per_nm2": 4.17, "r²SCAN": {"site_without_the_guest": {"neighbours": "3 O at a mean 2.05 Å and 9 Cu at a mean 2.61 Å", "Voronoi_volume_A3": 10.1}, "guest_off_that_site_A": 1.49, "guest_to_neighbours_A": {"O": [2.02, 2.02, 2.09], "Cu": [2.58, 2.69, 2.71, 3.15, 3.2, 3.21]}, "guest_Voronoi_volume_A3": 13.1, "largest_move_of_the_host_A": 1.81, "guest_Bader_charge_e": 1.73, "segregation_energy_eV": -1.69}}, {"form": "in place of Cu, 0.7 Å from the plane", "such_places_per_nm2": 4.17, "r²SCAN": {"site_without_the_guest": {"neighbours": "3 O at a mean 2.04 Å and 8 Cu at a mean 2.63 Å", "Voronoi_volume_A3": 10.6}, "guest_to_neighbours_A": {"O": [2.05, 2.09, 2.14], "Cu": [2.52, 2.67, 2.79, 2.88, 2.9, 2.94, 2.95, 3.12]}, "guest_Voronoi_volume_A3": 12.6, "largest_move_of_the_host_A": 0.39, "guest_Bader_charge_e": 1.52, "segregation_energy_eV": -1.23}}, {"form": "in place of Cu, 0.7 Å from the plane", "such_places_per_nm2": 4.17, "r²SCAN": {"site_without_the_guest": {"neighbours": "3 O at a mean 2.07 Å and 9 Cu at a mean 2.59 Å", "Voronoi_volume_A3": 10.2}, "guest_to_neighbours_A": {"O": [2.11, 2.11, 2.13], "Cu": [2.57, 2.72, 2.75, 2.78, 2.8, 2.81, 2.88, 2.88, 2.93]}, "guest_Voronoi_volume_A3": 12.2, "largest_move_of_the_host_A": 0.42, "guest_Bader_charge_e": 1.43, "segregation_energy_eV": -0.86}}, {"form": "in place of Cu, 2.8 Å from the plane", "such_places_per_nm2": 4.17, "r²SCAN": {"site_without_the_guest": {"neighbours": "11 Cu at a mean 2.53 Å", "Voronoi_volume_A3": 11.7}, "guest_to_neighbours_A": {"Cu": [2.52, 2.56, 2.63, 2.64, 2.68, 2.68, 2.72, 2.72, 2.73, 2.76, 2.78, 3.01, 3.14], "O": [3.43, 3.72, 3.95]}, "guest_Voronoi_volume_A3": 13.8, "largest_move_of_the_host_A": 0.28, "guest_Bader_charge_e": 0.18, "segregation_energy_eV": -0.43}}, {"form": "in place of Cu, 2.9 Å from the plane (the roomiest site)", "such_places_per_nm2": 4.17, "r²SCAN": {"site_without_the_guest": {"neighbours": "10 Cu at a mean 2.50 Å", "Voronoi_volume_A3": 11.8}, "guest_to_neighbours_A": {"Cu": [2.46, 2.59, 2.65, 2.65, 2.67, 2.67, 2.7, 2.72, 2.75, 2.76, 3.06]}, "guest_Voronoi_volume_A3": 14.1, "largest_move_of_the_host_A": 0.29, "guest_Bader_charge_e": 0.22, "segregation_energy_eV": -0.43}}, {"form": "in place of Cu, 2.7 Å from the plane", "such_places_per_nm2": 1.39, "r²SCAN": {"site_without_the_guest": {"neighbours": "12 Cu at a mean 2.54 Å", "Voronoi_volume_A3": 11.6}, "guest_to_neighbours_A": {"Cu": [2.62, 2.62, 2.62, 2.64, 2.64, 2.64, 2.69, 2.69, 2.69, 2.75, 2.75, 2.75]}, "guest_Voronoi_volume_A3": 13.5, "largest_move_of_the_host_A": 0.19, "guest_Bader_charge_e": 0.15, "segregation_energy_eV": -0.38}}], "lowest_form": {"segregation_energy_eV": {"r²SCAN": -1.69, "PBEsol": -1.59, "RPBE": -2.1}, "agreement": "The methods agree on the sign. In r²SCAN, PBEsol and RPBE the interface binds the guest. They span 0.51 eV, or 24% of the largest."}, "cohesion": {"method": "The cell is parted between its two materials by 13 Å of vacuum, with a dipole correction, and relaxed. The change in the work of separation is the guest's energy on the faces less that in its lowest form at the interface (Rice and Wang's measure), so a positive one strengthens it and a negative one embrittles it. This is ideal brittle parting, with no plasticity, and it matters only as far as the guest gathers there. r²SCAN relaxed 7 of the potential's forms on the faces. Some places that would also draw an added Cu atom out of the perfect crystal aren't counted for an added guest. The two materials stay joined at the cell's second interface.", "lab_check": "This sort missed its lab check, of the sign of a guest's effect on adhesion. With the guest in the lowest form that counted on either face, r²SCAN (in some cases r²SCAN+rVV10) had the right sign in 12 of 13 cases where it lowers a measured adhesion, and in 6 of 11 where it raises one (3 of 11 before we found values on oxides' faces unsound, and stopped counting them). With the guest kept on the wire's face those were 9 of 13 and 9 of 11. Most of the measurements are loose, and a bare face can be far more reactive than a real one.", "doubts": ["The bare oxygen-rich face is far more reactive than a real one, and the lowest way of pairing its oxygens wasn't searched for.", "Some of these results are doubtful; see the notes after them."], "with_the_guest_on_the_face_of_the_wire": {"form": "added, 1.0 Å beyond the outermost plane of the face of Cu", "r²SCAN": {"guest_to_neighbours_A": {"Cu": [2.75, 2.75, 2.75, 2.75, 2.75, 2.76, 3.34, 3.34, 3.35]}, "largest_move_of_the_host_A": 0.04, "guest_Bader_charge_e": 0.07, "change_in_work_function_eV": -0.2, "segregation_energy_eV": -3.66}, "change_in_work_of_separation_eV_per_guest": {"r²SCAN": -1.97, "PBEsol": -1.95, "RPBE": -0.86}, "at_this_coverage": {"r²SCAN": {"J_m2": -0.44, "percent_of_the_clean_work": -8.1}}, "agreement": "The methods agree on the sign. In r²SCAN, PBEsol and RPBE it lowers the work of this parting, which may not be the easiest. They span 1.11 eV, or 56% of the largest."}, "with_the_guest_on_the_face_of_the_other_material": "No value is given. That parting may be the easier one.", "notes_on_the_results": {"doubts": ["Relaxed again without the guest, the host of the form on the Cu ends in another form, 1.35 eV below the clean parted cell in r²SCAN. The guest's energies there count from that host. If it takes that form only once the guest has gone, they're too high by as much.", "In r²SCAN and RPBE, on the faces, the cell without the guest is magnetic, which may be an artefact.", "The clean Cu parts more easily within itself, so this isn't where the joint would break, and its own atoms may also gain by staying on the other face.", "So its faces are metastable, and the value of a guest that disturbs them is unsure by up to about 2.3 eV."]}}, "structure": {"about": "The lowest form at the interface, relaxed in r²SCAN, in Å, from the guest outwards. The interface is normal to z.", "cell": [[8.849, 2.19, 0.0], [-6.321, 6.569, 0.0], [-5.057, 1.46, 24.234]], "atoms": "Bi 0.00 0.00 0.00; O 0.32 1.61 1.18; O 1.07 -1.30 1.12; O -1.65 -0.48 1.19; Cu -2.26 -1.09 -0.61; Cu 0.66 0.52 -2.55; Cu 2.20 1.43 -0.67; O 2.68 0.60 1.05; O -2.11 2.04 1.09; Cu -0.68 -1.70 -2.56; Cu -1.95 0.48 -2.49; Cu -0.68 -3.08 -0.59; O -0.99 -2.90 1.20; Al 1.82 1.78 2.15; Cu 3.19 -0.89 -0.54; Cu -3.16 1.28 -0.40; Al 0.49 -2.67 2.13; Al 2.42 -0.82 2.35; Al -2.63 0.69 2.16; Cu 0.79 3.38 -0.24; Cu 1.92 -2.90 -0.40; Al -0.76 2.52 2.36; Cu 1.87 -1.71 -2.52; Cu -0.65 2.66 -2.35; O 1.41 0.39 3.32; Al -2.00 -1.91 2.38; O -1.25 1.04 3.35; O -0.47 -1.60 3.36; Cu -1.91 3.40 -0.26; O 3.45 -1.81 1.13; Cu 3.16 0.43 -2.59; O -0.47 3.93 1.08; Cu 1.88 2.75 -2.52; Al -0.11 -0.06 4.23; O -3.39 -2.26 1.16; O -4.10 0.43 1.16; O 0.79 2.79 3.36; O 1.89 -2.27 3.34; Cu 4.37 1.11 0.12; Cu -3.24 -1.79 -2.57; O -3.01 -0.70 3.36; Cu 0.64 -3.86 -2.49; Cu -0.68 1.17 -4.50; Cu 0.60 -1.02 -4.56; Cu -3.20 2.65 -2.40; Cu -4.46 0.41 -2.34; Cu -1.95 -1.01 -4.56; Cu 1.87 1.18 -4.57; O 3.94 -0.49 3.34; O -3.63 1.69 3.37; O -1.77 3.69 3.34; Al 1.79 1.77 4.70; Cu 4.39 -1.78 -2.47; O -2.54 -3.36 3.35; Al 0.52 -2.61 4.69; Al -2.64 0.68 4.71; Al 4.92 -1.50 2.12; Cu -0.68 -3.23 -4.55; Cu 3.14 -1.04 -4.57; Cu 0.57 3.34 -4.53; Cu -3.23 1.17 -4.49; O -4.84 2.75 1.16; O 0.87 -1.05 5.54; O 0.28 1.30 5.56; O -1.47 -0.38 5.56; Cu -5.59 1.46 -0.36; Cu 5.71 -1.10 -0.49; Al -5.17 1.41 2.38; Cu 1.86 -3.22 -4.54; Al -3.27 3.24 4.24; Al -4.53 -1.15 4.23; O 2.95 0.71 5.55; O -2.29 2.23 5.56; O -0.99 -3.08 5.55; Cu 4.39 1.19 -4.57; O -5.68 -0.07 3.35; Cu -0.68 -0.31 -6.58; O -6.59 1.00 1.17; O 3.45 -1.98 5.55; Cu 0.57 1.86 -6.56; O -0.21 3.99 5.56; Cu 1.86 -0.32 -6.60; Al -0.10 -0.05 6.89; Al 2.42 -0.78 6.42; O -4.15 0.21 5.55; O -3.56 -2.16 5.55; Al -0.74 2.51 6.43; Al -2.00 -1.87 6.42; Al 4.95 -1.51 4.69; Cu 4.38 -3.24 -4.49; Cu 0.58 -2.51 -6.59; Cu -1.96 1.86 -6.54; Cu -1.95 -2.50 -6.59; Cu 5.64 -1.04 -4.56; Cu -3.22 -0.31 -6.59; Cu -5.72 1.17 -4.52; O -6.18 2.58 3.38; Cu 3.10 1.87 -6.60; Cu 6.92 -1.74 -2.50; Cu 3.11 -2.52 -6.58; O -4.63 2.90 5.55; O 1.45 0.28 7.75; O -0.62 -1.55 7.72; Cu 4.37 -0.31 -6.61; O -1.13 1.15 7.78; Cu -4.50 1.86 -6.58; O 2.01 -2.12 7.72; Al -3.27 3.24 6.89; O 0.64 2.85 7.78; Al -4.53 -1.14 6.88; O -2.98 -0.83 7.75; Al -5.17 1.42 6.42; Cu 0.59 0.38 -8.61; O 3.80 -0.44 7.75; O -1.72 3.54 7.78; O -2.43 -3.23 7.75; O -3.76 1.73 7.75; O -6.72 1.12 5.56; Cu -1.97 0.38 -8.61; Cu -0.70 -1.79 -8.64; Cu -0.71 2.57 -8.57; Cu 5.62 -2.51 -6.56; Cu 1.83 -1.82 -8.64; Al -7.70 2.13 4.24; Al 1.81 1.80 8.75; Al 0.53 -2.59 8.77; Al -2.63 0.67 8.75; Cu 1.82 2.57 -8.61; Cu 3.11 0.39 -8.67; Al 2.41 -0.79 8.97; Al -0.73 2.52 9.00; Al -1.97 -1.86 8.97; Cu 0.54 -4.00 -8.63; O -5.56 0.06 7.75; Cu -4.51 0.37 -8.65; Cu 4.35 -1.80 -8.61; Cu 3.07 -4.02 -8.60; O 0.96 -1.18 9.89; O -1.64 -0.39 9.96; Al 4.94 -1.48 8.75; O -6.13 2.46 7.73; O 0.42 1.57 10.04; Cu 5.61 0.40 -8.66; O 2.76 0.69 9.95; O -0.90 -2.92 9.89; O -2.14 1.99 10.04; Al -5.17 1.45 8.97; Al -7.69 2.15 6.89; Cu -0.70 1.08 -10.60; O 3.52 -1.81 9.96; Cu 0.58 -1.12 -10.68; O -4.07 0.40 9.95; Cu 8.15 -2.52 -6.57; O -3.43 -2.29 9.95; O -0.49 4.00 10.04; Cu 1.84 1.11 -10.68; Cu -2.01 -1.10 -10.68; Cu 6.87 -1.78 -8.61; Cu 3.08 -1.09 -10.68; Cu -0.72 -3.25 -10.69; Cu -3.25 1.05 -10.66; Cu 1.77 -3.32 -10.67; O -4.78 2.90 9.89; Cu -0.83 0.90 11.34; Cu 3.08 3.26 -10.67; Cu 0.49 -1.16 11.65; Cu 1.73 1.02 11.55; Cu 4.34 1.09 -10.87; Cu -2.06 -1.17 11.65; Cu 4.32 -3.31 -10.60; O -6.61 1.00 9.96; Cu -4.53 -1.13 11.06; Cu -2.09 3.41 11.34; Cu -3.26 1.14 11.55; Cu 5.57 -1.09 -10.67; Cu 3.06 -1.06 11.65; Cu -3.19 -3.36 11.55; Cu -4.54 3.30 11.65; Cu -5.73 1.03 11.65; Cu 6.86 -3.27 -10.60; Cu -7.01 3.23 11.65; Cu -8.14 1.06 11.34"}, "notes_on_the_results": {"doubts": ["A form that counts at the interface moves three or more of the host's atoms by over 0.6 Å in this narrow cell, so its energy may depend on the coverage. ", "In r²SCAN and RPBE, at the interface, the cell without the guest is magnetic, which may be an artefact."]}, "run_times": ["relaxations with the learned potential PET-MAD, which propose the guest's sites, 3 runs (108 to 182 atoms): 131 to 726 s each on 16 vCPUs (AMD EPYC).", "r²SCAN relaxation, 5 runs (108 to 182 atoms): 102 to 390 s each on 8 vCPUs (AMD EPYC).", "r²SCAN single point, with a search for lower electronic states, in the DFT code, 6 runs (108 to 183 atoms): 44 to 178 s each on one H200.", "r²SCAN single point, with a search for lower electronic states, in the DFT code (108 atoms): 44 s on one H100.", "PBEsol stresses of the perfect crystal, for its lattice, in the DFT code (1 atoms): 4 s on 16 vCPUs (AMD EPYC).", "PBEsol single point, with a search for lower electronic states, in the DFT code, 4 runs (108 to 182 atoms): 24 to 106 s each on one H200.", "RPBE stresses of the perfect crystal, for its lattice, in the DFT code (1 atoms): 5 s on 16 vCPUs (AMD EPYC).", "RPBE single point, with a search for lower electronic states, in the DFT code, 6 runs (108 to 183 atoms): 30 to 128 s each on one H200.", "r²SCAN relaxation, 10 runs (182 atoms): 129 to 1,000 s each on 16 vCPUs (AMD EPYC).", "r²SCAN single point, with a search for lower electronic states, in the DFT code, in which at least one calculation stopped for want of memory, 2 runs (182 atoms): 1,201 to 1,398 s each on 16 vCPUs (AMD EPYC).", "r²SCAN single point, with a search for lower electronic states, in the DFT code, 6 runs (182 atoms): 487 to 644 s each on 32 vCPUs (AMD EPYC).", "PBEsol single point, with a search for lower electronic states, in the DFT code (182 atoms): 472 s on 32 vCPUs (AMD EPYC).", "RPBE single point, with a search for lower electronic states, in the DFT code (182 atoms): 505 s on 32 vCPUs (AMD EPYC).", "r²SCAN relaxation, 3 runs (182 atoms): 29 to 50 s each on one H100.", "r²SCAN relaxation, 11 runs (182 to 183 atoms): 20 to 68 s each on one H200.", "PBEsol single point, with a search for lower electronic states, in the DFT code, 3 runs (182 to 183 atoms): 70 to 93 s each on one H100.", "RPBE single point, with a search for lower electronic states, in the DFT code (182 atoms): 90 s on one H100."]}